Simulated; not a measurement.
{"formula": "BiHgI", "space_group": "C2/m", "property": "Bader charges", "method": {"name": "r²SCAN+rVV10, with Bader's analysis of the density", "program": "our DFT code", "known_error": "In our tests on over 100 crystals, our DFT code's and VASP's mean charges of an element differed by 0.01 e in the median, and by about 0.3 e at most, in perchlorates, where our DFT code's match a calculation with all the electrons."}, "notes": ["A Bader charge is not an oxidation state: in a salt it's usually smaller, and in an alloy it also counts how the atoms share the space.", "Our own script averages the atoms' charges, and gives any maximum of the density on a bond between two like atoms of a non-metal or metalloid to those atoms.", "The values leave out spin–orbit coupling.", "The remaining notes are on the crystal's structure and ground state.", "Without spin–orbit coupling, the gap in r²SCAN+rVV10 of a compound of Pb, Bi or Po can be far wider than the real one, as it is in PbTe and Bi₂Te₃.", "With spin–orbit coupling a gap in r²SCAN+rVV10 is usually too narrow, so it needn't be nearer the real one than the gap without."], "structure": {"cell": {"a": 14.064, "b": 4.317, "c": 8.028, "beta": 118.18}, "sites": [["Bi", "4i", 0.1659, 0, 0.46], ["Hg", "4i", 0.133, 0, 0.0895], ["I", "4i", 0.4001, 0, 0.1897]], "relaxed_in": "r²SCAN+rVV10", "starting_structure": "a calculated one from the Alexandria database"}, "values": {"mean_charges_e": {"Bi": 0.28, "Hg": 0.12, "I": -0.4}, "mean_basin_volumes_Å3": {"Bi": 35.7, "Hg": 29.1, "I": 42.6}}, "ground_state": {"method": "r²SCAN+rVV10", "program": "our DFT code", "energy_above_hull_meV_per_atom": 22, "magnetic_order": "none"}, "notes_on_the_results": {"notes": ["The remaining notes are on the crystal's structure and ground state.", "Spin–orbit coupling takes the ground state's density of states at the Fermi level from 0.00 to 0.02 per eV per atom."]}, "run_times": {"this_property": ["Our DFT code, r²SCAN+rVV10 single point with Bader charges (6 atoms, 200 k-points): 42 s on 4 vCPUs (Intel Xeon)."]}}